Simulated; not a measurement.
{"material": "CaPt2Ge2", "space_group": "P4/nmm (129)", "method": "Plane-wave PAW DFT in our DFT code, on a perfect, fully ordered crystal, which may really be disordered, or stable only at another pressure or temperature. The main method, r²SCAN, relaxed it at 0 K within its space group, and searched its primitive cell for a lower electronic or magnetic state. Its Fermi surface is in r²SCAN, PBEsol, LAK (the meta-GGA of Lebeda, Aschebrock and Kümmel), HSE06 and r²SCAN with spin–orbit coupling, all from that structure and any moments, with no further search. Spin–orbit coupling is left out unless it's named. The interpolated bands were cut into sheets at a row of energies, for a thermal mean at 295 K, and Chambers's formula was summed over the electrons' semiclassical orbits on them, without magnetic breakdown. Except in any section on phonons, the scattering isn't calculated. Every state is assumed to have either the same mean free path λ or the same relaxation time, whose size then cancels from the weak-field Hall coefficient. The Hall tensors for assumed scattering in r²SCAN, PBEsol, LAK, HSE06 and r²SCAN with spin–orbit coupling, at 295 and 0 K, and any bands' parts of them, come instead from further runs, in which our own code summed the weak-field limit of Chambers's formula over the sheets' triangles, with no orbits. Those sheets were cut at the usual accuracy.", "definitions": "The Hall tensor R is that of E = (R B) × J, and is negative for electrons. Its mean is a third of its trace. The Hall density is 1/|eR|, from that mean, and counts the carriers only for a single round pocket. ρλ is the resistivity times an equal path, and its mean is that of the mean conductivity. The Hall mobility is the size of the mean R over the mean resistivity, so in an anisotropic metal it mixes directions. It's left out where the anisotropy is extreme, or puts it above the mobility for every choice of axes. The ballistic conductance is per area of the named plane. x lies along a, y in the plane of a and b, and z at right angles to both.", "tests": "Our tests, as shares of a Hall tensor's largest component (or of 0.5e-10 m³/C, if that is more), for assumed scattering: in the main method, finer meshes and sheets moved about 4,000 metals' tensors at 0 K by a median 0.3%, about one in 100 by over 10%, and the worst by 56%. Our own sum over the triangles stands in for the orbits where the usual sheets failed, where ρλ differs over tenfold between directions, or where the tensors at 0 and 295 K lie very far apart. In PBEsol, VASP with BoltzTraP2 repeated 131 cells of up to 8 atoms within a median 2.5% for equal paths and 5% for equal times, though a tenth were over about 20% off, and the worst 73%. The finer settings moved the mean transverse magnetoresistance at 100 T nm by a median 0.3% of itself and up to 20%, where it's over 0.001%. HSE06's k-mesh is twice as coarse as the others', and neither it nor the phonons' meshes were tested.", "lab_check": "Our Hall coefficients missed their lab check, which was fixed beforehand for equal paths. In 15 nonmagnetic compounds at room temperature, two of them silicides and none an aluminide, the main method's differed from the measured ones by a median 59%, with one sign wrong, and 5 of 14 elements' signs were wrong too. For equal times the compounds' differed by 57%, with no sign wrong. With the phonons' own scattering they differed by 39%, with no sign wrong, in the 14 that gave a value. Most of the measurements are of films or were read off figures, and three doubtful ones were left out. Other studies of three of our worst misses, which we looked for only afterwards, differ from those used by up to tenfold and lie nearer to ours, so these figures may overstate our errors up to twofold.", "doubts": ["Some of these results are doubtful; see the notes after them."], "with_the_phonons'_scattering": "Its phonons weren't calculated, so its stability is unchecked too.", "Hall_coefficient_at_295_K_for_assumed_scattering_1e-10_m3_C": {"r²SCAN": {"equal_mean_free_paths": {"field along a": 0.727, "field along c": -0.054, "mean": 0.467}, "equal_relaxation_times": {"field along a": -0.07, "field along c": -0.539, "mean": -0.226}}, "PBEsol": {"equal_mean_free_paths": {"field along a": 0.144, "field along c": -0.014, "mean": 0.091}, "equal_relaxation_times": {"field along a": -0.288, "field along c": -0.554, "mean": -0.377}}, "LAK": {"equal_mean_free_paths": {"field along a": 0.796, "field along c": 0.425, "mean": 0.673}, "equal_relaxation_times": {"field along a": -0.404, "field along c": -0.412, "mean": -0.407}}, "HSE06": {"equal_mean_free_paths": {"field along a": 1.39, "field along c": 0.307, "mean": 1.03}, "equal_relaxation_times": {"field along a": 0.378, "field along c": -0.294, "mean": 0.154}}, "r²SCAN with spin–orbit coupling": {"equal_mean_free_paths": {"field along a": 1.22, "field along c": 0.056, "mean": 0.83}, "equal_relaxation_times": {"field along a": -0.199, "field along c": -0.352, "mean": -0.25}}}, "its_mean_for_equal_paths": {"sign": "All 5 methods with a value have it positive, though they share that assumption.", "range_across_methods_1e-10_m3_C": 0.939, "as_percent_of_their_mean_size": 150.0, "equal_times_give_the_opposite_sign_in": ["r²SCAN", "PBEsol", "LAK", "r²SCAN with spin–orbit coupling"]}, "from_that_mean": {"HSE06": {"sign": "as of holes", "Hall_density_1e22_per_cm3": 6.08, "Hall_density_per_atom": 1.14, "Hall_mobility_for_each_nm_of_path_cm2_V_s": 0.758}}, "by_band_in_r²SCAN_for_equal_paths": {"about": "The bands near the Fermi level, upwards in energy, but for those with next to no part. Two that a screw axis sticks together on a face of the zone count as one.", "bands": [{"percent_of_the_conductivity": 0.0, "part_of_the_mean_Hall_coefficient_1e-10_m3_C": 0.042}, {"percent_of_the_conductivity": 52.4, "part_of_the_mean_Hall_coefficient_1e-10_m3_C": 1.55}, {"percent_of_the_conductivity": 29.4, "part_of_the_mean_Hall_coefficient_1e-10_m3_C": -0.746}, {"percent_of_the_conductivity": 18.2, "part_of_the_mean_Hall_coefficient_1e-10_m3_C": -0.379}]}, "magnetoresistance": {"about": "The rise of the resistivity in a field, in % and to no finer than 0.001, for equal paths. It depends only on the field times the path. A mean is over fields and currents along x, y and z. These values have no lab check.", "transverse_mean": {"r²SCAN": {"100 T nm": 3.0, "1000 T nm": 84.0}, "PBEsol": {"100 T nm": 2.9, "1000 T nm": 83.0}, "LAK": {"100 T nm": 2.9, "1000 T nm": 79.0}, "HSE06": {"100 T nm": 2.9, "1000 T nm": 74.0}, "r²SCAN with spin–orbit coupling": {"100 T nm": 2.9, "1000 T nm": 76.0}}, "longitudinal_mean": {"r²SCAN": {"100 T nm": 1.1, "1000 T nm": 22.0}, "PBEsol": {"100 T nm": 1.1, "1000 T nm": 23.0}, "LAK": {"100 T nm": 1.1, "1000 T nm": 23.0}, "HSE06": {"100 T nm": 0.82, "1000 T nm": 13.0}, "r²SCAN with spin–orbit coupling": {"100 T nm": 0.95, "1000 T nm": 20.0}}, "in_r²SCAN_at_100_T_nm": {"field along x": {"current along x": 0.24, "current along y": 0.22, "current along z": 7.6}, "field along y": {"current along x": 0.22, "current along y": 0.24, "current along z": 7.6}, "field along z": {"current along x": 1.3, "current along y": 1.3, "current along z": 2.7}}}, "Fermi_surface": {"r²SCAN": {"rho_lambda_1e-16_ohm_m2": {"along a": 9.54, "along c": 85.8, "mean": 13.6}, "mean_speed_1e5_m_s": 6.57, "ballistic_conductance_1e15_S_m2": {"(001)": 0.177, "(100)": 0.683, "(110)": 0.683, "(101)": 0.635, "(111)": 0.656}}, "PBEsol": {"rho_lambda_1e-16_ohm_m2": {"along a": 9.37, "along c": 84.9, "mean": 13.3}, "mean_speed_1e5_m_s": 6.13, "ballistic_conductance_1e15_S_m2": {"(001)": 0.182, "(100)": 0.696, "(110)": 0.694, "(101)": 0.647, "(111)": 0.666}}, "LAK": {"rho_lambda_1e-16_ohm_m2": {"along a": 9.81, "along c": 93.5, "mean": 14.0}, "mean_speed_1e5_m_s": 6.76, "ballistic_conductance_1e15_S_m2": {"(001)": 0.168, "(100)": 0.663, "(110)": 0.664, "(101)": 0.616, "(111)": 0.638}}, "HSE06": {"rho_lambda_1e-16_ohm_m2": {"along a": 9.88, "along c": 51.8, "mean": 13.5}, "mean_speed_1e5_m_s": 7.66, "ballistic_conductance_1e15_S_m2": {"(001)": 0.215, "(100)": 0.664, "(110)": 0.664, "(101)": 0.629, "(111)": 0.645}}, "r²SCAN with spin–orbit coupling": {"rho_lambda_1e-16_ohm_m2": {"along a": 10.3, "along c": 104.0, "mean": 14.7}, "mean_speed_1e5_m_s": 5.98, "ballistic_conductance_1e15_S_m2": {"(001)": 0.152, "(100)": 0.625, "(110)": 0.637, "(101)": 0.581, "(111)": 0.612}}}, "at_0_K": {"Hall_coefficient_1e-10_m3_C": {"r²SCAN": {"equal_mean_free_paths": {"field along a": 0.475, "field along c": -0.043, "mean": 0.302}, "equal_relaxation_times": {"field along a": -0.071, "field along c": -0.535, "mean": -0.226}}}, "largest_change_of_a_component_with_finer_meshes_and_sheets_in_r²SCAN": {"equal_mean_free_paths": {"1e-10_m3_C": 0.006, "percent_of_the_largest_component": 1.2}, "equal_relaxation_times": {"1e-10_m3_C": 0.003, "percent_of_the_largest_component": 0.6}}}, "copper_calculated_likewise": {"Hall_coefficient_at_295_K_1e-10_m3_C": {"with_the_phonons'_scattering": {"r²SCAN": -0.399, "PBEsol": -0.389, "RPBE": -0.477}, "equal_mean_free_paths": {"r²SCAN": -0.357, "PBEsol": -0.358, "LAK": -0.35, "HSE06": -0.375}, "equal_relaxation_times": {"r²SCAN": -0.452, "PBEsol": -0.453, "LAK": -0.444, "HSE06": -0.472}}, "transverse_magnetoresistance_at_100_T_nm_percent": {"r²SCAN": 0.027, "PBEsol": 0.027, "LAK": 0.027, "HSE06": 0.028}}, "structure_in_r²SCAN": {"conventional_cell": {"lengths_A": [4.2995, 4.2995, 10.157], "angles_deg": [90.0, 90.0, 90.0]}, "primitive_vectors_A": [[4.2995, 0.0, 0.0], [0.0, 4.2995, 0.0], [0.0, 0.0, 10.157]], "fractional_sites": [["Ca", 0.5, 0.0, 0.2522], ["Ca", 0.0, 0.5, 0.7478], ["Pt", 0.0, 0.0, 0.0], ["Pt", 0.5, 0.5, 0.0], ["Pt", 0.5, 0.0, 0.6275], ["Pt", 0.0, 0.5, 0.3725], ["Ge", 0.0, 0.0, 0.5], ["Ge", 0.5, 0.5, 0.5], ["Ge", 0.5, 0.0, 0.8697], ["Ge", 0.0, 0.5, 0.1303]]}, "notes_on_the_results": {"doubts": ["In HSE06 the program warned of a possible lower state, with a gap or unpaired spins, though true metals can get that warning too. None was searched for.", "The mean Hall coefficient's sign depends on the scattering: r²SCAN's for equal paths is the opposite of that for equal times, and so may be wrong.", "In r²SCAN its bands' parts of the mean Hall coefficient for equal paths nearly cancel, so unequal scattering could change even its sign.", "In r²SCAN its ρλ differs 9-fold between directions, so a polycrystal's Hall coefficient can lie far from this mean."]}, "run_times": ["r²SCAN relaxation of the crystal, with a search for lower electronic states, in our DFT code (10 atoms): 90 s on 32 vCPUs (AMD EPYC).", "r²SCAN Fermi sheets at 295 K, with their orbits in a magnetic field, in our DFT code (10 atoms): 188 s on 16 vCPUs (Intel Xeon).", "r²SCAN Fermi sheets at 0 K, with their orbits in a magnetic field, in our DFT code, 2 runs (10 atoms): 71 to 91 s each on 16 vCPUs (Intel Xeon).", "PBEsol Fermi sheets at 295 K, with their orbits in a magnetic field, in our DFT code (10 atoms): 163 s on 16 vCPUs (Intel Xeon).", "LAK Fermi sheets at 295 K, with their orbits in a magnetic field, in our DFT code (10 atoms): 148 s on 16 vCPUs (AMD EPYC).", "HSE06 Fermi sheets at 295 K, with their orbits in a magnetic field, in our DFT code (10 atoms): 222 s on 16 vCPUs (Intel Xeon).", "r²SCAN with spin–orbit coupling Fermi sheets at 295 K, with their orbits in a magnetic field, in our DFT code (10 atoms): 219 s on 16 vCPUs (Intel Xeon).", "r²SCAN Fermi sheets at 295 K, for the sum over their triangles, in our DFT code (10 atoms): 179 s on 16 vCPUs (Intel Xeon).", "PBEsol Fermi sheets at 295 K, for the sum over their triangles, in our DFT code (10 atoms): 81 s on 16 vCPUs (AMD EPYC).", "LAK Fermi sheets at 295 K, for the sum over their triangles, in our DFT code (10 atoms): 99 s on 16 vCPUs (AMD EPYC).", "HSE06 Fermi sheets at 295 K, for the sum over their triangles, in our DFT code (10 atoms): 461 s on 16 vCPUs (Intel Xeon).", "r²SCAN with spin–orbit coupling Fermi sheets at 295 K, for the sum over their triangles, in our DFT code (10 atoms): 562 s on 16 vCPUs (Intel Xeon).", "r²SCAN Fermi sheets at 0 K, for the sum over their triangles, in our DFT code (10 atoms): 33 s on 16 vCPUs (AMD EPYC)."]}